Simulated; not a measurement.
{"material": "amorphous Y₂O₃", "defect": "As in place of Y", "method": "These results are calculated by density functional theory, in the hybrid HSE06 unless a key names another functional. The film is modelled by 6 periodic cells, with no surface, which were chosen from 12 for a low energy and a wide gap. First the learned potential PET-MAD-S 1.6 quenched them from the melt at about 600 K/ps, with springs to keep hot anions from pairing. r²SCAN then aged each by keeping whichever of over 100 local disturbances lowered it, and r²SCAN+rVV10 relaxed it to zero stress. Plain r²SCAN then relaxed its atoms once more. Each site is a random Y atom of a cell. The film only relaxes about the defect, and isn't melted or annealed with it, so an impurity that was there during growth may be bonded otherwise. Our plane-wave PAW DFT code relaxed each charge at fixed volume and spin, first in r²SCAN (500 eV) from distorted starts and from the neighbouring charges' structures, and then in HSE06 (450 eV) from the best of those, at the k-point (¼, ¼, ¼), with Γ too for the band edges. Spin–orbit coupling and zero-point motion are left out. Charged cells have Kumagai and Oba's correction, and vertical levels that of Gake et al., both in our own code, with the film's dielectric constants from perturbation theory in r²SCAN, at Γ in one to three of its cells.", "known_error": "In our tests, mostly on vacancies, H and main-group guests in oxides and nitrides, a site's thermodynamic level in HSE06 moved by 0.05 eV in VASP at the same structures (root mean square), by 0.2 in a cell four times as large, and by 0.2 with 60% more starts, which moved a mean of six sites by 0.1. Most hardly moved, and a few by 1 eV or more. Those starts moved HSE06's vertical levels by 0.4 eV, and formation energies in both HSE06 and r²SCAN by 0.2, apart from two sites in Si₃N₄. Where we compared them, HSE06's gaps of such cells lay from about 1.5 eV under measured ones (SiO₂ and AlN) to about 1 over (Nb₂O₅), so whether a level near an edge is in a real film's gap isn't settled.", "check_against_measurements": "In HSE06, eleven vertical levels in amorphous oxides were 0.9 eV from measured absorption, photoemission and detrapping energies (root mean square), which misses our bar of 0.6, though an absorption also has the attraction that these leave out. The error in a change was 1.2 eV, against 2.1 for predicting none. HSE06's thermodynamic levels in two silicate glasses failed against redox potentials in melts: under 80% of pairs were in order, and changes were worse than predicting none. A melt compensates each charge and these cells don't, and the errors follow the defect's charge, by about 1 eV for each unit.", "definitions": "A level is the Fermi level at which two relaxed charges are equal in energy, whatever barrier lies between them. A vertical level keeps the atoms of its first charge, and has no attraction between electron and hole. Each method's edges are its own highest filled and lowest empty levels of the same cell with nothing added. They can be tail states, and they and the film's own traps can lie on the miscoordinated atoms that a fast quench leaves. U is the level at which a charge gains an electron less that at which it loses one. It is given only at sites where every carrier is on or beside the defect, and the spin on the As changes in both steps with no bond between anions made or broken, so its mean needn't be the difference of the mean levels. A carrier counts as spread if under about half of it lies in a sphere of 15 atoms' volume. So small a cell can't hold a shallow, hydrogen-like state. A state with no unpaired electron is spin-restricted. Each method has its own state of each charge, which is the lowest that it found, except that one with a spread carrier has to be 0.7 eV lower to count, and one with a carrier trapped elsewhere 0.5 eV. Charges that weren't tried can be lower, as the film itself can trap further carriers. A bond is any contact within 0.45 Å of the covalent radii's sum that no third atom bridges at over 80°. Formation energies have the Fermi level at the method's own valence edge, and exchange atoms with black As and hcp Y. They leave out what the glass itself gained, where undoing the defect shows a gain. If the As held all the change, its formal valence would be the charge plus 3. An atom's spin or share is that in its Voronoi cell.", "charges_tried": ["+2", "+1", "0", "−1"], "site": "2 of 6", "place_angstrom": [7.76, 6.56, 2.3], "bonds_of_the_Y_that_was_there_in_r2scan": "O at 2.19, O at 2.28, O at 2.29, O at 2.29, O at 2.33, O at 2.52 Å", "the_host_cells_atoms_by_number_of_bonds_in_r2scan": {"O": {"3": 4, "4": 47, "5": 11, "6": 1}, "Y": {"5": 3, "6": 27, "7": 12}}, "structure_before_relaxing_made_from_the_r2scan_host": {"lattice_angstrom": [[11.455, 0.092, 0.089], [0.092, 11.572, -0.126], [0.09, -0.124, 11.455]], "positions_angstrom": {"O1": [4.15, 7.59, 1.45], "O2": [3.32, 0.15, 6.39], "O3": [8.5, 4.75, 6.51], "O4": [3.83, 10.41, 1.2], "O5": [8.92, -0.12, 9.25], "O6": [6.04, 8.79, 7.03], "O7": [9.26, 0.54, 0.74], "O8": [3.21, 8.21, 4.24], "O9": [7.37, 13.41, 3.68], "O10": [1.26, 9.61, 11.35], "O11": [6.5, 11.57, 6.21], "O12": [5.16, 11.05, 3.72], "O13": [8.3, 5.73, 9.24], "O14": [3.01, 2.7, 5.67], "O15": [9.29, 10.28, 6.3], "O16": [1.17, 6.9, 1.52], "O17": [6.45, 7.54, 3.89], "O18": [9.6, 9.3, 11.13], "O19": [0.4, 8.62, 5.49], "O20": [8.01, 2.88, 9.54], "O21": [9.29, 7.41, 6.0], "O22": [3.98, 9.68, 9.86], "O23": [5.86, 2.96, 6.08], "O24": [5.26, 3.22, 8.71], "O25": [3.63, 4.9, 2.21], "O26": [6.92, 2.19, 1.05], "O27": [11.32, 3.53, 6.54], "O28": [2.97, 9.13, 7.36], "O29": [8.6, 8.38, 8.49], "O30": [8.04, 9.95, 3.77], "O31": [5.69, 5.8, 7.68], "O32": [11.65, 6.33, 7.05], "O33": [6.07, 7.44, 9.97], "O34": [3.59, 5.32, 4.93], "O35": [9.76, 6.69, 3.42], "O36": [2.46, 3.6, 8.33], "O37": [0.7, 0.8, 0.2], "O38": [7.3, 8.3, 1.05], "O39": [4.67, 4.47, 11.12], "O40": [4.44, 2.32, 3.11], "O41": [-0.59, 4.27, 9.55], "O42": [10.25, 3.59, 0.99], "O43": [6.17, 0.18, 9.04], "O44": [7.22, 5.12, 11.94], "O45": [0.8, 5.19, 4.1], "O46": [1.7, 10.59, 3.31], "O47": [2.89, 6.92, 9.91], "O48": [2.9, 0.8, 9.14], "O49": [0.15, 7.43, 9.55], "O50": [6.61, 10.89, 0.46], "O51": [6.46, 4.93, 3.2], "O52": [9.55, 3.8, 3.85], "O53": [9.9, 0.8, 3.59], "O54": [0.5, 0.48, 5.97], "O55": [8.9, 1.73, 6.65], "O56": [0.16, 10.06, 8.44], "O57": [1.88, 4.11, 11.0], "O58": [9.65, 6.49, 0.62], "O59": [10.59, 9.57, 2.28], "O60": [4.03, 1.57, 0.29], "O61": [0.95, 2.18, 3.07], "O62": [2.92, 6.2, 7.37], "O63": [-0.2, 1.56, 8.88], "Y64": [9.75, 3.48, 7.99], "Y65": [6.03, 9.42, 4.78], "Y66": [4.6, 6.49, 3.45], "Y67": [7.4, 3.78, 4.8], "Y68": [0.33, 2.67, 10.79], "Y69": [6.23, 4.97, 9.73], "Y70": [1.9, -1.37, 5.56], "Y71": [1.86, 8.81, 9.34], "Y72": [5.47, 3.79, 1.54], "Y73": [1.27, 5.49, 8.82], "Y74": [7.63, 10.21, 7.83], "Y75": [5.14, 0.53, 1.92], "Y76": [10.67, 8.26, 7.6], "Y77": [8.28, 7.58, 10.51], "Y78": [7.5, 0.82, 10.76], "Y79": [4.35, 10.89, 8.0], "Y80": [6.79, 1.95, 7.79], "Y81": [10.51, 11.75, 7.42], "Y82": [4.1, 4.32, 6.89], "Y83": [-0.35, 5.28, 2.22], "Y84": [9.95, 8.81, 4.38], "Y85": [8.99, 4.65, -0.48], "Y86": [1.83, 1.78, 7.3], "Y87": [1.93, 6.74, 5.53], "Y88": [11.24, 8.05, 11.92], "Y89": [11.06, 2.31, 4.8], "Y90": [4.47, 7.55, 8.27], "Y91": [2.95, 5.94, 0.39], "Y92": [11.67, 0.2, 2.39], "Y93": [2.51, 8.91, 2.22], "Y94": [10.78, 11.05, 10.46], "Y95": [3.64, 2.83, 10.08], "Y96": [8.29, 11.86, 4.87], "Y97": [7.64, 6.74, 7.28], "Y98": [2.63, 3.6, 3.69], "Y99": [5.28, 8.99, 0.15], "Y100": [8.83, 2.24, 2.2], "Y101": [10.34, 5.51, 5.44], "Y102": [4.73, 1.3, 5.06], "Y103": [2.81, -0.21, 11.18], "Y104": [8.48, 10.14, 1.53], "As105": [7.76, 6.56, 2.3]}}, "gap_in_hse06_ev": 5.22, "gap_in_r2scan_ev": 4.22, "levels": [{"charges": "+2/+1", "above_valence_edge_in_hse06_ev": 2.69, "below_conduction_edge_in_hse06_ev": 2.53, "above_valence_edge_in_r2scan_ev": 1.75}, {"charges": "+1/0", "above_valence_edge_in_hse06_ev": 1.09, "below_conduction_edge_in_hse06_ev": 4.13, "above_valence_edge_in_r2scan_ev": 0.42}, {"charges": "0/−1", "above_valence_edge_in_hse06_ev": 3.74, "below_conduction_edge_in_hse06_ev": 1.48, "above_valence_edge_in_r2scan_ev": 2.93}, {"charges": "+2/0", "above_valence_edge_in_hse06_ev": 1.89, "below_conduction_edge_in_hse06_ev": 3.33, "above_valence_edge_in_r2scan_ev": 1.08}], "vertical_levels": [{"from_charge": "+1", "to_charge": "+2", "above_valence_edge_in_hse06_ev": 0.09, "below_conduction_edge_in_hse06_ev": 5.13}, {"from_charge": "+1", "to_charge": "0", "above_valence_edge_in_hse06_ev": 3.16, "below_conduction_edge_in_hse06_ev": 2.06}, {"from_charge": "−1", "to_charge": "0", "above_valence_edge_in_hse06_ev": 1.51, "below_conduction_edge_in_hse06_ev": 3.71}], "u_by_charge_in_hse06_ev": {"+1": -1.6, "0": 2.65}, "gained_by_the_glass_itself_in_hse06_ev": 0.08, "gained_by_the_glass_itself_in_r2scan_ev": 0.07, "states_in_hse06": [{"charge": "+2", "unpaired_electrons": 0, "lowest_of_the_charges_tried_at_fermi_levels": "below 1.89 eV", "formation_energy_in_r2scan_ev": 3.97, "correction_included_in_hse06_ev": 0.17, "bonds_of_the_added_As": "O at 1.67, O at 1.70, O at 1.71, O at 1.72 Å", "other_minima": [{"uncorrected_energy_over_this_in_hse06_ev": 0.38, "unpaired_electrons": 0}], "unpaired_electrons_tried_in_either_method": [0], "starts": {"HSE06": 2, "r²SCAN": 15}, "largest_force_ev_per_angstrom": 0.029, "relaxed_positions_of_atoms_that_moved_over_0.15_angstrom": {"O1": [4.3, 7.64, 1.39], "O2": [3.18, 0.29, 6.6], "O6": [6.3, 8.39, 6.74], "O7": [9.25, 0.69, 0.64], "O8": [3.62, 8.14, 4.28], "O9": [7.3, 13.32, 3.34], "O10": [1.21, 9.87, 11.22], "O11": [6.46, 11.38, 6.3], "O12": [5.13, 11.0, 3.9], "O13": [8.08, 5.81, 9.53], "O16": [1.3, 7.07, 1.49], "O17": [6.63, 7.39, 3.5], "O18": [9.69, 9.46, 11.16], "O20": [7.89, 2.82, 9.28], "O21": [9.44, 7.26, 5.89], "O22": [3.87, 9.98, 10.06], "O23": [5.85, 2.78, 6.01], "O24": [5.14, 2.95, 8.57], "O26": [7.44, 2.96, 0.62], "O28": [3.2, 9.24, 7.45], "O29": [8.83, 8.27, 8.4], "O33": [6.39, 8.46, 9.68], "O35": [9.26, 6.98, 3.04], "O37": [0.68, 0.99, 0.37], "O38": [7.53, 8.38, 1.19], "O39": [4.92, 4.49, 11.07], "O40": [4.25, 2.19, 3.15], "O41": [-0.75, 4.26, 9.63], "O42": [10.41, 3.83, 1.09], "O44": [7.5, 5.62, 12.73], "O45": [0.64, 5.45, 4.02], "O46": [1.8, 10.54, 3.46], "O47": [3.16, 7.08, 9.88], "O48": [2.74, 0.97, 9.36], "O49": [0.35, 7.49, 9.5], "O50": [6.68, 11.03, 0.62], "O51": [6.13, 4.63, 3.43], "O53": [9.81, 0.66, 3.52], "O55": [8.87, 1.64, 6.47], "O57": [1.94, 4.25, 10.92], "O58": [9.91, 6.63, 0.4], "O60": [4.31, 1.7, 0.37], "O61": [0.86, 2.07, 3.26], "O63": [-0.33, 1.53, 8.96], "Y64": [9.74, 3.31, 8.1], "Y65": [5.93, 9.23, 4.72], "Y66": [4.66, 6.24, 3.36], "Y69": [6.35, 4.49, 9.47], "Y70": [1.84, -1.27, 5.74], "Y71": [1.97, 8.95, 9.34], "Y72": [5.42, 3.58, 1.61], "Y74": [7.48, 9.98, 7.96], "Y75": [5.15, 0.43, 2.13], "Y76": [10.82, 8.2, 7.57], "Y77": [8.41, 7.78, 10.46], "Y79": [4.25, 11.13, 8.24], "Y80": [6.79, 1.71, 7.68], "Y81": [10.37, 11.63, 7.39], "Y83": [-0.38, 5.58, 2.09], "Y85": [8.94, 4.78, -0.26], "Y86": [1.68, 1.89, 7.35], "Y88": [11.37, 8.25, 11.87], "Y89": [10.86, 2.13, 4.89], "Y90": [4.59, 7.55, 8.15], "Y91": [3.12, 6.04, 0.32], "Y92": [11.75, 0.16, 2.51], "Y93": [2.73, 8.88, 2.41], "Y94": [10.85, 11.24, 10.41], "Y96": [8.09, 11.77, 4.77], "Y99": [5.26, 9.23, 0.05], "Y100": [8.95, 2.36, 2.15], "Y101": [10.43, 5.31, 5.57], "Y102": [4.52, 1.27, 5.16], "Y103": [2.77, -0.02, 11.38], "Y104": [8.67, 10.37, 1.59], "As105": [7.74, 7.06, 2.26]}}, {"charge": "+1", "unpaired_electrons": 1, "carriers": "on or beside the defect", "formation_energy_in_r2scan_ev": 5.71, "correction_included_in_hse06_ev": -0.03, "bonds_of_the_added_As": "O at 1.76, O at 1.78, O at 1.81, O at 2.10 Å", "atoms_with_most_spin": [{"atom": "O35", "spin": 0.34, "from_the_added_atom_angstrom": 2.1, "bonds": "As at 2.10, Y at 2.33, Y at 2.38, Y at 2.56 Å"}, {"atom": "As105", "spin": 0.32}, {"atom": "O44", "spin": 0.16, "from_the_added_atom_angstrom": 1.8, "bonds": "As at 1.78, Y at 2.27, Y at 2.65, Y at 2.79 Å"}], "other_minima": [{"uncorrected_energy_over_this_in_hse06_ev": 0.09, "unpaired_electrons": 1}], "unpaired_electrons_tried_in_either_method": [1], "starts": {"HSE06": 2, "r²SCAN": 25}, "largest_force_ev_per_angstrom": 0.02, "relaxed_positions_of_atoms_that_moved_over_0.15_angstrom": {"O2": [3.6, -0.42, 6.17], "O3": [8.46, 4.95, 6.34], "O6": [5.67, 9.1, 7.36], "O8": [3.35, 8.23, 4.31], "O9": [7.38, 13.4, 3.42], "O10": [1.11, 9.74, 11.03], "O11": [6.5, 11.69, 6.31], "O12": [5.49, 11.06, 3.82], "O13": [8.27, 5.53, 9.33], "O14": [3.01, 2.67, 5.94], "O16": [1.26, 7.14, 1.53], "O17": [6.14, 7.56, 4.93], "O18": [9.58, 9.26, 10.97], "O19": [0.37, 8.56, 5.33], "O20": [8.05, 2.78, 9.39], "O21": [9.3, 7.47, 5.67], "O26": [7.33, 2.69, 0.7], "O27": [11.35, 3.5, 6.77], "O28": [2.74, 8.74, 7.21], "O29": [8.41, 8.27, 8.17], "O30": [8.27, 9.94, 3.49], "O35": [9.82, 6.78, 3.02], "O36": [2.04, 3.47, 9.22], "O37": [0.77, 0.89, 0.32], "O38": [7.53, 8.11, 1.07], "O43": [6.08, 0.3, 9.09], "O44": [7.32, 5.36, 12.16], "O46": [1.7, 10.56, 3.46], "O47": [2.7, 6.88, 9.95], "O49": [-0.04, 7.44, 9.43], "O51": [6.39, 4.85, 3.34], "O54": [0.51, 0.6, 6.16], "O55": [8.85, 1.92, 6.53], "O56": [0.09, 10.05, 8.17], "O57": [1.47, 4.36, 11.99], "O58": [9.57, 6.49, 0.47], "O59": [10.73, 9.67, 2.07], "O60": [4.17, 1.44, 0.28], "O61": [0.97, 2.19, 3.29], "O62": [2.84, 5.91, 7.47], "O63": [-0.17, 1.35, 9.08], "Y64": [9.54, 3.81, 7.96], "Y65": [5.07, 9.42, 5.17], "Y66": [4.85, 6.44, 3.52], "Y68": [0.48, 2.79, 10.83], "Y69": [6.16, 5.11, 9.64], "Y70": [1.61, -1.3, 5.76], "Y71": [1.67, 8.8, 9.17], "Y72": [5.52, 3.72, 1.7], "Y73": [1.06, 5.54, 8.8], "Y75": [5.05, 0.35, 2.01], "Y76": [10.52, 8.31, 7.37], "Y77": [8.36, 7.53, 10.19], "Y81": [10.33, 11.9, 7.41], "Y82": [4.26, 4.37, 6.78], "Y83": [-0.05, 5.16, 2.02], "Y84": [10.0, 8.84, 4.09], "Y85": [8.79, 4.29, -0.43], "Y86": [1.54, 2.02, 7.59], "Y89": [10.98, 2.33, 4.94], "Y90": [4.31, 7.52, 8.39], "Y92": [11.78, 0.28, 2.51], "Y93": [2.51, 8.84, 2.39], "Y94": [10.82, 11.18, 10.4], "Y95": [3.89, 2.65, 10.08], "Y96": [8.06, 11.69, 4.67], "Y97": [7.37, 6.95, 6.6], "Y101": [10.34, 5.61, 5.23], "Y104": [8.57, 10.16, 1.38], "As105": [8.23, 6.6, 1.67]}}, {"charge": "0", "unpaired_electrons": 0, "carriers": "on or beside the defect", "lowest_of_the_charges_tried_at_fermi_levels": "above 1.89 eV and below 3.74 eV", "formation_energy_in_r2scan_ev": 6.13, "bonds_of_the_added_As": "O at 1.78, O at 1.80, O at 1.85 Å", "unpaired_electrons_tried_in_either_method": [0, 2], "starts": {"HSE06": 1, "r²SCAN": 46}, "largest_force_ev_per_angstrom": 0.025, "relaxed_positions_of_atoms_that_moved_over_0.15_angstrom": {"O1": [4.27, 7.6, 1.55], "O2": [3.63, -0.4, 6.15], "O3": [8.44, 5.0, 6.29], "O6": [5.71, 9.11, 7.33], "O8": [3.34, 8.19, 4.32], "O9": [7.4, 13.38, 3.43], "O10": [1.13, 9.75, 11.06], "O11": [6.55, 11.74, 6.29], "O12": [5.51, 11.03, 3.82], "O13": [8.29, 5.57, 9.27], "O14": [3.05, 2.66, 5.96], "O15": [9.2, 10.45, 6.3], "O16": [1.33, 7.19, 1.51], "O17": [6.13, 7.53, 4.93], "O18": [9.6, 9.28, 10.96], "O20": [8.07, 2.84, 9.39], "O21": [9.28, 7.56, 5.7], "O24": [5.27, 3.34, 8.59], "O26": [7.35, 2.74, 0.71], "O27": [11.39, 3.46, 6.84], "O28": [2.83, 8.91, 7.29], "O29": [8.41, 8.32, 8.18], "O30": [8.32, 9.91, 3.47], "O31": [5.65, 5.94, 7.66], "O35": [10.32, 6.82, 3.26], "O36": [2.06, 3.49, 9.22], "O37": [0.79, 0.91, 0.35], "O38": [7.37, 8.21, 0.86], "O40": [4.38, 2.18, 3.15], "O43": [6.08, 0.33, 9.08], "O44": [7.18, 5.44, 11.92], "O45": [0.92, 5.08, 4.15], "O46": [1.68, 10.52, 3.49], "O47": [2.72, 6.89, 9.93], "O49": [-0.03, 7.44, 9.44], "O51": [6.37, 4.8, 3.26], "O54": [0.53, 0.61, 6.17], "O55": [8.87, 1.99, 6.56], "O56": [0.09, 10.07, 8.2], "O57": [1.45, 4.42, 11.97], "O58": [9.46, 6.56, 0.54], "O59": [10.74, 9.72, 2.03], "O60": [4.2, 1.49, 0.3], "O61": [1.01, 2.16, 3.31], "O62": [2.82, 5.95, 7.42], "O63": [-0.13, 1.34, 9.13], "Y64": [9.53, 3.9, 7.94], "Y65": [5.06, 9.4, 5.17], "Y66": [4.86, 6.41, 3.51], "Y67": [7.5, 3.71, 4.7], "Y68": [0.48, 2.82, 10.85], "Y69": [6.17, 5.15, 9.66], "Y70": [1.62, -1.28, 5.8], "Y71": [1.68, 8.81, 9.2], "Y72": [5.45, 3.67, 1.64], "Y73": [1.07, 5.55, 8.79], "Y75": [5.07, 0.34, 2.03], "Y76": [10.53, 8.33, 7.38], "Y77": [8.36, 7.56, 10.19], "Y81": [10.34, 11.96, 7.44], "Y82": [4.27, 4.38, 6.79], "Y83": [-0.04, 5.16, 2.11], "Y84": [10.12, 8.81, 4.06], "Y85": [8.8, 4.36, -0.43], "Y86": [1.55, 2.03, 7.6], "Y89": [11.01, 2.39, 4.95], "Y90": [4.32, 7.53, 8.38], "Y92": [11.78, 0.28, 2.53], "Y93": [2.55, 8.84, 2.39], "Y94": [10.84, 11.19, 10.43], "Y95": [3.91, 2.65, 10.05], "Y96": [8.11, 11.66, 4.65], "Y97": [7.37, 6.98, 6.62], "Y100": [8.98, 2.23, 2.18], "Y101": [10.31, 5.7, 5.17], "Y104": [8.55, 10.16, 1.36], "As105": [7.94, 6.65, 1.59]}}, {"charge": "−1", "unpaired_electrons": 1, "carriers": "on or beside the defect", "lowest_of_the_charges_tried_at_fermi_levels": "above 3.74 eV", "formation_energy_in_r2scan_ev": 9.06, "correction_included_in_hse06_ev": 0.13, "bonds_of_the_added_As": "O at 1.74, O at 1.84, Y at 3.19 Å", "atoms_with_most_spin": [{"atom": "As105", "spin": 0.64}], "unpaired_electrons_tried_in_either_method": [1], "starts": {"HSE06": 1, "r²SCAN": 28}, "largest_force_ev_per_angstrom": 0.029, "relaxed_positions_of_atoms_that_moved_over_0.15_angstrom": {"O2": [3.6, -0.22, 6.18], "O3": [8.43, 5.02, 6.29], "O4": [3.53, 10.31, 1.12], "O6": [5.71, 9.16, 7.34], "O7": [9.09, 0.48, 0.67], "O9": [7.44, 13.36, 3.51], "O10": [1.11, 9.81, 10.62], "O11": [6.55, 11.77, 6.28], "O12": [5.57, 10.99, 3.8], "O13": [8.33, 5.54, 9.3], "O14": [3.05, 2.67, 5.84], "O15": [9.15, 10.47, 6.29], "O16": [1.41, 6.88, 1.52], "O17": [6.06, 7.64, 4.92], "O18": [9.84, 9.24, 11.21], "O19": [0.45, 8.58, 5.12], "O20": [8.1, 2.79, 9.43], "O21": [9.23, 7.57, 5.48], "O22": [3.84, 9.6, 9.71], "O24": [5.27, 3.37, 8.7], "O26": [7.42, 2.77, 0.77], "O27": [11.34, 3.51, 6.8], "O28": [2.94, 9.06, 7.11], "O29": [8.38, 8.29, 8.12], "O30": [8.51, 9.9, 3.22], "O31": [5.67, 6.0, 7.66], "O32": [11.52, 6.41, 6.84], "O33": [4.96, 6.97, 10.25], "O35": [10.24, 6.66, 3.16], "O36": [2.41, 3.74, 8.51], "O37": [0.71, 0.8, 0.41], "O38": [7.23, 8.22, 0.3], "O39": [4.85, 4.31, 11.24], "O40": [4.4, 2.17, 3.11], "O44": [7.25, 5.45, 11.91], "O46": [2.09, 10.74, 3.59], "O47": [1.97, 6.96, 10.17], "O49": [-0.37, 7.61, 9.09], "O50": [6.4, 10.95, 0.48], "O51": [6.38, 4.84, 3.3], "O53": [10.05, 0.78, 3.67], "O54": [0.47, 0.69, 6.08], "O55": [8.84, 2.03, 6.64], "O56": [0.23, 10.06, 7.68], "O57": [2.01, 3.98, 11.29], "O58": [10.15, 6.38, 0.2], "O59": [11.61, 9.52, 2.1], "O60": [4.08, 1.44, 0.25], "O61": [1.03, 2.22, 3.28], "O62": [2.77, 6.27, 7.48], "O63": [-0.06, 1.25, 9.12], "Y64": [9.48, 3.88, 7.93], "Y65": [4.89, 9.43, 5.19], "Y66": [4.81, 6.45, 3.51], "Y69": [6.17, 5.17, 9.71], "Y70": [1.57, -1.21, 5.83], "Y71": [1.59, 8.78, 8.85], "Y72": [5.5, 3.64, 1.71], "Y73": [0.99, 5.53, 8.71], "Y75": [4.82, 0.26, 1.99], "Y76": [10.43, 8.43, 7.08], "Y77": [9.06, 7.47, 10.06], "Y78": [7.47, 0.99, 10.75], "Y81": [10.34, 11.98, 7.42], "Y83": [-0.04, 5.26, 1.97], "Y84": [10.23, 8.67, 3.75], "Y85": [8.92, 4.46, -0.36], "Y86": [1.62, 2.04, 7.46], "Y88": [11.7, 7.99, 11.66], "Y89": [11.01, 2.42, 4.91], "Y91": [3.16, 5.97, 0.34], "Y92": [11.97, 0.28, 2.65], "Y93": [2.37, 8.85, 2.46], "Y96": [8.08, 11.54, 4.57], "Y97": [7.35, 7.01, 6.53], "Y99": [5.02, 8.91, 0.03], "Y100": [9.01, 2.18, 2.22], "Y101": [10.29, 5.65, 5.12], "Y103": [2.65, -0.26, 11.03], "Y104": [8.29, 10.09, 1.14], "As105": [7.31, 6.89, 1.57]}}]}